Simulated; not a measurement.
{"formula": "CaNiSb", "space_group": "I4_1md", "property": "Mössbauer parameters", "of": {"nucleus": "121Sb"}, "method": {"name": "r²SCAN", "program": "dft", "known_error": "In our tests its isomer shifts missed 16 measured ones by 0.5 mm/s on average, and its quadrupole couplings missed 83 measured ones of various elements, three of them Sb's, by 10% in the median."}, "notes": ["The parameters are for atoms at rest. Velocities are for the γ ray of 37.13 keV. The coupling is eQVzz, for the ground level's tabulated quadrupole moment Q of −543 mb (Stone, IAEA, INDC(NDS)-0833, 2021).", "The isomer shift is against InSb, from the density at the nucleus by a straight line that is fitted to the measured shifts of 16 sites. In our tests that line put InSb itself at +0.47 mm/s, and not at zero. How well it ranks similar crystals hasn't been tested.", "Spin–orbit coupling is left out, which can move the gradients at and beside Sb. In our tests it moved some heavy elements' by next to nothing, and Bi's in Bi₂Se₃ by over half."], "caution": "The crystal's structure or ground state is in some doubt; see the notes after the results.", "structure": {"cell": {"a": 4.291, "c": 14.765}, "sites": [["Ca", "4a", 0, 0, 0], ["Ni", "4a", 0, 0, 0.4158], ["Sb", "4a", 0, 0, 0.5829]], "relaxed_in": "r²SCAN", "starting_structure": "a calculated one from the Alexandria database"}, "values": {"sites": {"Sb": {"isomer_shift_mm_per_s": 1.81, "quadrupole_coupling_mm_per_s": -2.85, "Vzz_1e21_V_per_m2": 6.5, "asymmetry": 0.03, "Vzz_axis": "at right angles to c"}}}, "ground_state": {"method": "r²SCAN", "program": "dft", "energy_above_hull_meV_per_atom": 46, "magnetic_order": "none"}, "notes_on_the_results": {"notes": ["By Löwdin's projections, Sb's valence shell holds 1.57 s and 4.02 p electrons, of which the p orbital along the axis of Vzz holds 1.36 electrons, and the two across it 1.33 each on average. These counts move charge from anions to cations, so they compare only between sites with like neighbours, and to about 0.03 electron. In our tests an imbalance of under 0.2 electron followed the gradient poorly. In a few test crystals an s electron was worth about −19 mm/s of shift, and a p electron +1.", "The remaining notes are on the crystal's structure and ground state.", "Another structure of this formula, one built by analogy with a form of CaPdSb, in space group Pnma, lies 31 meV per atom below the crystal."]}, "run_times": {"this_property": ["r²SCAN single point with electric field gradients (6 atoms, 3,087 k-points): 18 s on 16 vCPUs (AMD EPYC).", "r²SCAN single point with electric field gradients (6 atoms, 1,728 k-points): 38 s on 4 vCPUs (AMD EPYC).", "r²SCAN single point (6 atoms, 800 k-points): 36 s on 4 vCPUs (AMD EPYC).", "Together these used 9.7 vCPU-minutes."]}}